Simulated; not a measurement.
{"material": "amorphous SiO₂/largely crystalline HfO₂ with an oxide layer of 75% Ga and 25% Sn", "family": "dipole layers between amorphous silica and largely crystalline hafnia", "design": {"dopant": "Ga", "codopant": "Sn", "share": 25}, "added_cations_1e14_per_cm2": {"Ga": 5.44, "Sn": 1.81}, "method": "Learned potentials made this structure. NEP89 quenched the two films, and PET-MAD relaxed them, and then, with every mass set to 25 u, melted the middle of the stack at 5000 K, held it at 3200 K for 4.5 ps, cooled it to 1400 K in 9 ps and then to 100 K, and relaxed it. r²SCAN at 500 eV (PAW, Γ point, dipole correction) then relaxed it for up to 12 steps, towards 0.12 eV/Å. Atoms tagged 0 stayed where the potentials put them, and those tagged 2 moved as one body. The undoped stacks' and crystalline oxides' values were calculated beforehand in the DFT code, with the same PAW files. A threshold shift is the vacuum step of a blank, which is the same stack with a layer of HfO₂, less this stack's.", "check_against_measurements": "This method missed its check: for six elements, differences between mean shifts were 0.32 V off, where 0.25 was allowed and predicting no change gives 0.44. That supports a large change's direction, and not its size. The other quantities are unchecked. No measured shift was compared for Ga. No measured shift was compared for Sn.", "limits": "There is no silicon channel, gate metal or fixed charge, and the layer was put at the interface by hand. The potentials have no explicit long-range electrostatics. PET-MAD's energies favour large dipoles more than r²SCAN's do, so it probably exaggerates differences between layers. The slab's free faces can set its gap. The melt's height is fixed by an assumed volume for each oxide, which the added thickness mostly repeats.", "note": "This is one small glass. Its step scatters from glass to glass by 0.6 to 1.2 V, depending on the layer, so only the mean of many is a prediction. A state's shares are as the DFT code divides it among the atoms, and another division would give other shares.", "zero_of_the_shifts": "The blank only adds HfO₂ to HfO₂, which should shift nothing, yet its vacuum step lies 0.26 ± 0.05 V from that of the stack with no layer, for an unknown cause. So the zero of these shifts is unsure by about that much, and those from the blank were mostly more negative than the measured ones.", "threshold_shift_of_all_cells_V": {"mean": 0.078, "standard_error": 0.067, "cells": 119, "mean_from_the_stack_with_no_layer": 0.344}, "r2SCAN": {"vacuum_step_hafnia_less_silica_eV": -3.415, "slab_gap_eV": 2.458, "highest_filled_state_shares": {"Si": 0.03, "O": 0.96, "Hf": 0.0, "Ga": 0.02, "Sn": 0.0}, "lowest_empty_state_shares": {"Si": 0.01, "O": 0.52, "Hf": 0.15, "Ga": 0.01, "Sn": 0.31}, "threshold_shift_V": 1.889, "largest_force_left_eV_per_angstrom": 0.284, "dopants": {"Ga": {"effective_coordination_number": 4.14, "oxygen_bond_angstrom": 1.872, "share_of_its_oxygens_on_Si": 0.55, "share_of_its_oxygens_on_Hf": 0.5}, "Sn": {"effective_coordination_number": 4.96, "oxygen_bond_angstrom": 2.03, "share_of_its_oxygens_on_Si": 0.3, "share_of_its_oxygens_on_Hf": 0.7}}, "Si_O_Si_bridges": 38, "oxygens_on_one_Si": 20, "O_O_bonds": 0}, "structure_from_the_learned_potentials": {"cell_angstrom": [10.5, 10.5, 29.0], "elements": "Si Si O O Si O Si O Si Si O O O O O O Si O O Si O O Si O O O O O Si O O O O Si O O Si Si O O Si O Si Si O O Si Si O O O O O O Si O O O O O O O Si O O Si O Si Si O O Si O O O Hf Hf O Hf Hf O Hf Hf O O O O O O Hf O O O O O O O O O Hf Hf O O O Hf Hf O O O Hf O O O O Hf O Hf O O Hf Hf O Hf Hf Hf Hf O O O O O Hf O Hf O O O O O Hf O O O Hf O Ga O O Ga O Sn Ga Ga O O O O Sn Ga Ga O O O O O", "tags": "101011110001111000100001101100000001100111100011101010011100011000010001112212221112122122111221222121121112122221211122121121211122221121211122111111111111111111111", "positions_angstrom": [[10.177, 3.429, 16.76], [3.743, 7.962, 6.301], [3.309, 4.331, 14.597], [6.683, 7.696, 8.196], [2.377, 5.708, 14.696], [1.236, 7.796, 9.637], [6.116, 8.281, 11.395], [2.722, 5.625, 9.365], [7.82, 4.75, 7.354], [2.595, 2.684, 7.631], [5.491, 1.182, 6.468], [3.007, 2.882, 12.126], [5.591, 3.056, 12.666], [4.931, 2.868, 16.217], [5.884, 9.627, 10.484], [7.615, 5.301, 8.873], [2.109, 6.927, 8.611], [10.08, 1.79, 8.467], [5.894, 6.912, 10.521], [6.416, 6.373, 9.081], [4.412, 10.348, 8.43], [3.906, 3.559, 7.95], [4.159, 0.345, 6.893], [7.629, 8.092, 11.823], [10.148, 7.178, 12.091], [9.396, 4.462, 7.191], [7.918, 5.608, 16.59], [4.587, 1.334, 10.813], [6.806, 7.455, 6.585], [1.114, 6.364, 7.479], [6.284, 1.548, 8.964], [2.072, 2.208, 9.067], [2.573, 7.153, 5.449], [4.028, 4.717, 9.071], [5.128, 5.672, 8.418], [0.246, 1.68, 11.053], [0.055, 8.894, 9.425], [6.64, 1.864, 7.399], [7.368, 5.939, 6.329], [0.362, 4.317, 17.991], [10.136, 2.49, 12.372], [8.995, 2.808, 17.709], [9.175, 8.427, 12.03], [9.496, 8.738, 6.657], [3.752, 9.564, 6.001], [1.523, 3.654, 6.957], [4.477, 2.814, 11.504], [0.723, 1.376, 9.546], [4.588, 4.016, 10.41], [0.493, 5.216, 5.261], [10.036, 0.035, 15.43], [6.892, 3.44, 7.122], [5.499, 6.049, 15.352], [9.544, 8.254, 8.218], [1.056, 6.641, 5.887], [9.65, 9.238, 10.706], [0.896, 10.281, 9.208], [10.074, 4.04, 11.976], [3.296, 7.754, 7.866], [2.926, 1.389, 6.74], [8.011, 1.134, 7.001], [0.658, 2.174, 13.673], [8.218, 4.921, 15.144], [10.473, 7.84, 5.704], [5.292, 7.533, 5.969], [9.605, 1.288, 6.973], [10.063, 10.273, 6.591], [5.304, 0.432, 9.686], [0.107, 3.94, 6.253], [7.954, 8.522, 6.114], [10.096, 2.412, 5.865], [9.23, 9.205, 14.937], [3.374, 5.754, 19.899], [5.638, 7.518, 17.979], [1.931, 4.031, 21.922], [8.651, 0.53, 23.304], [1.303, 0.563, 15.891], [4.65, 7.536, 21.728], [3.404, 0.532, 23.313], [6.065, 2.282, 22.203], [0.791, 0.507, 18.169], [2.073, 2.324, 18.438], [4.799, 0.981, 15.798], [9.902, 4.034, 21.717], [0.606, 2.345, 19.984], [9.901, 0.533, 21.721], [4.7, 2.286, 23.68], [5.711, 9.349, 19.956], [4.65, 0.536, 21.725], [0.818, 5.782, 22.203], [1.904, 6.002, 16.291], [3.372, 2.281, 19.946], [0.979, 2.483, 16.516], [9.899, 7.534, 21.718], [1.93, 7.534, 21.923], [6.282, 3.995, 18.362], [9.948, 2.285, 23.677], [7.508, 9.283, 23.727], [7.508, 5.778, 23.732], [6.834, 9.23, 17.508], [6.065, 9.282, 22.205], [2.78, 7.611, 18.396], [8.059, 7.909, 18.592], [2.258, 2.283, 23.739], [9.689, 7.364, 19.584], [9.814, 0.632, 19.583], [8.658, 1.95, 12.789], [2.259, 9.283, 23.738], [0.238, 9.219, 19.939], [3.403, 7.532, 23.315], [7.18, 0.532, 21.912], [4.65, 4.04, 21.728], [1.93, 0.532, 21.925], [5.16, 9.253, 15.94], [0.818, 2.282, 22.207], [5.824, 2.151, 20.048], [6.992, 5.999, 18.261], [5.811, 5.873, 20.056], [9.95, 9.279, 23.678], [8.654, 7.529, 23.304], [9.668, 3.945, 19.676], [7.507, 2.28, 23.726], [4.488, 0.531, 19.534], [4.401, 7.631, 19.629], [0.817, 9.282, 22.206], [1.932, 5.784, 18.451], [7.18, 4.032, 21.913], [3.144, 9.555, 19.79], [8.526, 2.313, 20.066], [6.224, 1.045, 14.532], [7.177, 7.53, 21.92], [3.403, 4.032, 23.314], [9.949, 5.78, 23.674], [8.653, 4.03, 23.302], [0.57, 5.724, 20.087], [8.191, 0.198, 18.516], [4.7, 5.783, 23.689], [2.947, 1.202, 14.831], [2.257, 5.783, 23.734], [4.565, 4.064, 19.617], [3.068, 4.063, 18.121], [8.539, 5.579, 19.544], [4.702, 9.285, 23.684], [6.063, 5.78, 22.211], [8.53, 5.833, 13.905], [10.067, 5.588, 12.897], [9.609, 4.052, 15.441], [0.325, 7.239, 17.997], [2.378, 2.765, 13.759], [9.104, 9.384, 13.35], [4.906, 7.765, 14.605], [7.056, 2.301, 13.494], [1.798, 9.287, 18.534], [3.274, 0.923, 17.681], [1.796, 9.223, 16.608], [1.108, 5.337, 13.863], [5.199, 8.326, 12.746], [7.18, 2.103, 18.509], [0.942, 7.612, 16.251], [5.202, 4.256, 15.088], [5.851, 0.66, 17.749], [10.107, 7.867, 15.159], [7.057, 3.801, 14.783], [3.04, 7.148, 14.342], [7.901, 9.111, 15.895]]}, "structure_after_r2SCAN": {"cell_angstrom": [10.5, 10.5, 29.0], "elements": "Si Si O O Si O Si O Si Si O O O O O O Si O O Si O O Si O O O O O Si O O O O Si O O Si Si O O Si O Si Si O O Si Si O O O O O O Si O O O O O O O Si O O Si O Si Si O O Si O O O Hf Hf O Hf Hf O Hf Hf O O O O O O Hf O O O O O O O O O Hf Hf O O O Hf Hf O O O Hf O O O O Hf O Hf O O Hf Hf O Hf Hf Hf Hf O O O O O Hf O Hf O O O O O Hf O O O Hf O Ga O O Ga O Sn Ga Ga O O O O Sn Ga Ga O O O O O", "tags": "101011110001111000100001101100000001100111100011101010011100011000010001112212221112122122111221222121121112122221211122121121211122221121211122111111111111111111111", "positions_angstrom": [[10.3, 3.405, 16.391], [3.743, 7.962, 6.301], [3.317, 4.198, 14.378], [6.683, 7.696, 8.196], [2.482, 5.626, 14.33], [1.272, 7.81, 9.638], [6.205, 8.24, 11.249], [2.718, 5.616, 9.377], [7.82, 4.75, 7.354], [2.595, 2.684, 7.631], [5.491, 1.182, 6.468], [2.931, 2.865, 11.934], [5.484, 3.059, 12.751], [4.957, 2.676, 15.853], [5.92, 9.628, 10.444], [7.615, 5.301, 8.873], [2.109, 6.927, 8.611], [10.08, 1.79, 8.467], [5.739, 6.881, 10.485], [6.416, 6.373, 9.081], [4.412, 10.348, 8.43], [3.906, 3.559, 7.95], [4.159, 0.345, 6.893], [7.761, 7.892, 11.215], [10.201, 7.072, 11.841], [9.396, 4.462, 7.191], [8.115, 5.476, 16.271], [4.668, 1.32, 10.851], [6.806, 7.455, 6.585], [1.114, 6.364, 7.479], [6.284, 1.548, 8.964], [2.072, 2.208, 9.067], [2.573, 7.153, 5.449], [4.028, 4.717, 9.071], [5.128, 5.672, 8.418], [0.327, 1.47, 10.993], [0.119, 8.901, 9.34], [6.64, 1.864, 7.399], [7.368, 5.939, 6.329], [0.462, 4.33, 17.573], [10.142, 2.275, 12.224], [9.134, 2.765, 17.348], [9.199, 8.295, 11.751], [9.496, 8.738, 6.657], [3.752, 9.564, 6.001], [1.523, 3.654, 6.957], [4.451, 2.812, 11.445], [0.766, 1.309, 9.454], [4.648, 4.019, 10.401], [0.493, 5.216, 5.261], [9.845, -0.165, 15.159], [6.892, 3.44, 7.122], [5.652, 5.796, 15.021], [9.544, 8.254, 8.218], [1.056, 6.641, 5.887], [9.808, 9.308, 10.66], [0.979, 10.252, 9.03], [10.134, 3.822, 11.881], [3.296, 7.754, 7.866], [2.926, 1.389, 6.74], [8.011, 1.134, 7.001], [0.689, 1.882, 13.556], [8.3, 4.771, 14.817], [10.473, 7.84, 5.704], [5.292, 7.533, 5.969], [9.605, 1.288, 6.973], [10.063, 10.273, 6.591], [5.323, 0.421, 9.665], [0.107, 3.94, 6.253], [7.954, 8.522, 6.114], [10.096, 2.412, 5.865], [9.118, 8.956, 14.662], [3.525, 5.705, 19.456], [5.787, 7.349, 17.634], [2.094, 3.932, 21.538], [8.813, 0.431, 22.92], [1.109, 0.545, 15.266], [4.812, 7.437, 21.345], [3.567, 0.433, 22.93], [6.228, 2.183, 21.82], [0.955, 0.348, 17.724], [2.241, 2.157, 18.032], [4.842, 0.791, 15.458], [10.064, 3.935, 21.334], [0.796, 2.236, 19.549], [10.063, 0.434, 21.338], [4.863, 2.186, 23.296], [5.918, 9.238, 19.554], [4.812, 0.437, 21.342], [0.98, 5.683, 21.82], [1.978, 5.968, 15.892], [3.555, 2.167, 19.524], [1.062, 2.389, 16.182], [10.062, 7.434, 21.335], [2.093, 7.435, 21.54], [6.411, 3.876, 17.991], [10.111, 2.186, 23.294], [7.671, 9.184, 23.344], [7.67, 5.679, 23.349], [6.911, 9.111, 17.283], [6.228, 9.183, 21.822], [3.028, 7.568, 17.832], [8.2, 7.798, 18.27], [2.42, 2.184, 23.355], [9.874, 7.316, 19.205], [10.002, 0.48, 19.172], [8.668, 1.739, 12.61], [2.421, 9.184, 23.354], [0.224, 9.157, 19.673], [3.565, 7.433, 22.932], [7.342, 0.433, 21.528], [4.813, 3.941, 21.344], [2.092, 0.433, 21.542], [5.154, 9.111, 15.801], [0.98, 2.183, 21.823], [6.004, 2.062, 19.702], [7.176, 5.878, 17.92], [5.959, 5.741, 19.699], [10.112, 9.18, 23.294], [8.816, 7.43, 22.921], [9.839, 3.86, 19.287], [7.669, 2.181, 23.343], [4.688, 0.423, 19.202], [4.531, 7.524, 19.23], [0.979, 9.182, 21.823], [2.067, 5.752, 18.015], [7.343, 3.933, 21.53], [3.338, 9.404, 19.396], [8.699, 2.222, 19.69], [6.29, 0.782, 14.223], [7.339, 7.431, 21.536], [3.565, 3.933, 22.931], [10.111, 5.681, 23.291], [8.816, 3.931, 22.919], [0.754, 5.655, 19.699], [8.342, 0.104, 18.137], [4.862, 5.684, 23.306], [2.993, 1.084, 14.531], [2.419, 5.684, 23.351], [4.697, 3.976, 19.215], [3.143, 3.952, 17.767], [8.708, 5.476, 19.201], [4.864, 9.186, 23.3], [6.225, 5.681, 21.827], [8.509, 5.665, 13.541], [10.111, 5.471, 12.611], [9.747, 3.95, 15.031], [0.503, 7.218, 17.622], [2.416, 2.672, 13.589], [8.862, 9.134, 13.104], [5.092, 7.589, 14.46], [7.091, 2.13, 13.329], [2.376, 9.402, 17.74], [3.436, 0.611, 17.418], [1.895, 9.218, 15.908], [1.213, 5.294, 13.486], [5.598, 8.354, 12.753], [7.349, 2.012, 18.148], [1.013, 7.579, 15.849], [5.266, 4.013, 14.616], [5.994, 0.597, 17.426], [10.09, 7.687, 14.851], [7.203, 3.566, 14.612], [3.275, 6.986, 13.962], [7.808, 8.783, 15.604]]}, "run_times": ["melt and quench of 2 cells with the learned potential PET-MAD, 64 runs (165 atoms): 4,170 to 7,216 s each on 4 vCPUs (AMD EPYC).", "r²SCAN relaxation, 128 runs (165 atoms): 129 to 1,462 s each on 16 vCPUs (AMD EPYC, Intel Xeon).", "HSE06 single point, 4 runs (165 atoms): 573 to 1,313 s each on 16 vCPUs (AMD EPYC, Intel Xeon)."]}